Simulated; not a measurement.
{"formula": "Hg4Te3Se", "space_group": "Pmn2_1", "property": "relaxed structure and formation energy", "method": {"name": "r²SCAN+rVV10", "program": "our DFT code", "known_error": "On compounds with a large volume per atom in our tests, it missed measured formation enthalpies by 0.06 eV per atom and volumes by 1.7% on average. Its competing phases and elements may have used one too. Put on one zero, their energies agreed within 0.13 meV per atom in nine of ten, but about one magnetic run in fifty ended in another state."}, "notes": ["A learned potential took the relaxation's first steps, and DFT finished it. No distortion of lower symmetry was looked for, except any that an order of spins or orbitals brings, so the crystal may be unstable against one.", "The values with spin–orbit coupling rest on a further run, with no atom moved. All the others leave it out. In our tests on six compounds, our DFT code and VASP differed by 0.01 eV per atom on average in the coupling's effect on the formation energy.", "The hull is built from a list of measured and predicted phases of these elements, in the same method. Most of those were relaxed by a learned potential and then loosely by DFT, which in a few left the potential's cell as it was.", "A label such as Hg1 counts that element's sites, in the structure's order.", "Our list of phases has no other structure of this formula, so none was compared."], "caution": "Some of these results are doubtful; see the notes after them.", "structure": {"cell": {"a": 9.084, "b": 7.853, "c": 7.461}, "sites": [["Hg", "2a", 0, 0.1489, 0], ["Hg", "2a", 0, 0.8268, 0.4817], ["Hg", "4b", 0.2422, 0.6688, 0.006], ["Te", "2a", 0, 0.1616, 0.6225], ["Te", "4b", 0.2481, 0.3293, 0.1262], ["Se", "2a", 0, 0.8292, 0.1235]], "relaxed_in": "r²SCAN+rVV10", "before_relaxation": {"source": "a calculated one from the Alexandria database", "space_group": "Pmn2_1", "cell": {"a": 9.255, "b": 8.013, "c": 7.597}, "sites": [["Hg", "2a", 0, 0.1505, 0], ["Hg", "2a", 0, 0.8283, 0.4822], ["Hg", "4b", 0.2423, 0.6701, 0.0031], ["Te", "2a", 0, 0.1618, 0.6217], ["Te", "4b", 0.2485, 0.3308, 0.1236], ["Se", "2a", 0, 0.8302, 0.1224]]}}, "values": {"formation_energy_eV_per_atom": -0.168, "energy_above_hull_meV_per_atom": 16, "cohesive_energy_eV_per_atom": 1.82, "band_gap_eV": 0.0, "states_at_fermi_level_per_eV_per_atom": 0.005, "unenhanced_sommerfeld_coefficient_mJ_per_K2_per_mol_of_atoms": 0.011, "density_g_per_cm3": 7.89, "volume_Å3_per_atom": 33.26, "magnetic_order": "none", "formation_energy_with_spin_orbit_eV_per_atom": -0.184, "band_gap_with_spin_orbit_eV": 0.0, "states_at_fermi_level_with_spin_orbit_per_eV_per_atom": 0.0, "dimensions_of_bonding": 3, "is_polar": true, "nearest_neighbours_Å": {"Hg–Se": 2.67, "Hg–Te": 2.81}, "neighbours": {"Hg1": "1 Se at 2.67 Å and 3 Te at 2.82 Å [HgSeTe₃ tetrahedron, angles 106 to 112°]", "Hg2": "1 Se at 2.67 Å and 3 Te (2 at 2.81 and 1 at 2.83 Å) [HgSeTe₃ tetrahedron, angles 105 to 113°]", "Hg3": "1 Se at 2.68 Å and 3 Te (1 at 2.81 and 2 at 2.83 Å) [HgSeTe₃ tetrahedron]", "Te1": "4 Hg (1 at 2.82 and 3 at 2.83 Å)", "Te2": "4 Hg (2 at 2.81, 1 at 2.82 and 1 at 2.83 Å)", "Se": "4 Hg (2 at 2.67 and 2 at 2.68 Å)"}, "lowest_mixture_of_other_formulas": [{"formula": "HgTe", "space_group": "F-43m", "share_of_atoms": 0.75, "formation_energy_eV_per_atom": -0.161, "structure_is_from": "the Materials Project"}, {"formula": "HgSe", "space_group": "P3_221", "share_of_atoms": 0.25, "formation_energy_eV_per_atom": -0.254, "structure_is_from": "the Materials Project"}], "energy_above_that_mixture_meV_per_atom": 16}, "notes_on_the_results": {"notes": ["The states at the Fermi level are averaged over about 0.1 eV. The mesh of k-points doesn't resolve so few, so they and the Sommerfeld coefficient are only rough.", "Through its 3 Te and 1 Se, each Hg shares corners with 12 Hg (Hg–Se/Te–Hg 108 to 112°).", "The formation energy is relative to solid Hg, trigonal Te and trigonal Se.", "The HgSe in the mixture lies 24 meV per atom below its usual form, which is in space group F-43m (COD 9000047).", "The relaxed crystal is itself among the listed phases, one from Alexandria.", "No lower state came from starting with parallel spins.", "Any gap is under 0.05 eV, as the valence and conduction bands touch or nearly do. They are at most 0.01 eV apart.", "With spin–orbit coupling any gap is at most 0.02 eV.", "Its bands, in r²SCAN+rVV10, touch or overlap only slightly, and that functional can close a real gap."]}, "run_times": {"relaxation_and_ground_state": ["Our DFT code, r²SCAN+rVV10 single point (16 atoms, 3×3×3 k-mesh, spin-polarised): 34 s on 4 vCPUs (AMD EPYC).", "Our DFT code, r²SCAN+rVV10 single point, 4 runs (16 atoms): from 10 s (72 k-points, light settings) to 25 s (160 k-points) on 16 vCPUs (AMD EPYC), summing to 69 s.", "Our DFT code, r²SCAN+rVV10 relaxation (16 atoms, 72 k-points, 6 steps): 32 s on 16 vCPUs (AMD EPYC).", "Our DFT code, r²SCAN+rVV10 single point with band energies, 3 runs (16 atoms, 96 k-points): from 21 s (bands at 4 k-points) to 51 s (bands at 114 k-points) on 16 vCPUs (AMD EPYC), summing to 93 s.", "Our DFT code, r²SCAN+rVV10 single point with density of states (16 atoms, 32 k-points, 256-point k-mesh for the density of states): 42 s on 16 vCPUs (AMD EPYC).", "Our DFT code, r²SCAN+rVV10+SOC single point with density of states (16 atoms, 32 k-points, 256-point k-mesh for the density of states): 8.6 min on 16 vCPUs (AMD EPYC).", "Our DFT code, r²SCAN+rVV10+SOC single point with band energies (16 atoms, 32 k-points, bands at 12 k-points): 40 s on 16 vCPUs (AMD EPYC).", "Together these used 3.6 vCPU-hours."]}}